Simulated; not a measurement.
{"formula": "Ge4SeS3", "space_group": "P-1", "property": "a dopant's or impurity's charge states, levels and formation energy", "of": {"defect": "interstitial Ru"}, "series": ["Guests between the atoms in Ge4SeS3 (P-1)", "Ru between the atoms in different crystals"], "results": {"r²SCAN+rVV10": {"method": {"name": "r²SCAN+rVV10 supercell at one k-point, searched from several starting structures in PBEsol, corrected for its size, and set against HSE06's band edges, with the energies of the states that are stable or nearly so from a larger supercell of 144 atoms at four k-points", "program": "VASP 6.6.1 for the supercells and the alignment of the band edges, and our DFT code for the host's permittivities, gap in HSE06 and competing phases, with our own scripts for the search, the relaxations and the size correction", "known_error": "As it's run here, against 10 measured levels of interstitials (all in Si or Ge), this method was 0.08 eV off on average, or 7% of the gap (18% at worst), where guessing mid-gap is 27% off. Any that it didn't find in the gap (2) count as at its edge. That passed our mark. As it's run here, against 33 measured levels of 4d and 5d metals on a site (21 in Si or Ge), this method was 0.18 eV off on average, or 14% of the gap (35% at worst), and mostly too high, where guessing mid-gap is 26% off. Any that it didn't find in the gap (5) count as at its edge. That passed our mark. The tests of the method as it's run here weren't blind: the calculation, and our rules for which values count, were refined after results on those cases had been seen, though nothing was fitted to them. Formation energies were checked only for 8 interstitial 3d metals in Si, and were 0.43 eV (16%) from measured ones on average, and mostly too low.", "formation_energies": "They are VASP's, all raised by 0.03 eV, which is our DFT code's difference from it on single points at a charge of 0, each with its own elements. That is because VASP's PAW files here are lighter."}, "values": {"host_band_gap_in_HSE06_eV": 1.62, "stable_charges": [2, 1, 0, -1, -2], "transition_levels": [{"charges": "+2/+1", "above_valence_band_eV": 0.59, "below_conduction_band_eV": 1.02}, {"charges": "+1/0", "above_valence_band_eV": 0.76, "below_conduction_band_eV": 0.86}, {"charges": "0/-1", "above_valence_band_eV": 0.83, "below_conduction_band_eV": 0.79}, {"charges": "-1/-2", "above_valence_band_eV": 0.94, "below_conduction_band_eV": 0.68}], "formation_energy_with_fermi_level_at_valence_band_top_eV": {"+4": 0.5, "+3": 0.36, "+2": -0.08, "+1": 0.51, "0": 1.27, "-1": 2.1, "-2": 3.03}, "formation_energy_with_fermi_level_in_mid_gap_eV": 1.27, "growth_for_these_energies": {"chemical_potentials_from_elements_at_0_K_eV": {"Ru": 0.0}}, "unpaired_electrons": {"+2": 0, "+1": 1, "0": 0, "-1": 1, "-2": 0}, "capture_of_a_carrier": {"check_of_the_relaxation_energy": {"method": "r²SCAN+rVV10 in VASP, on its own structures, corrected for each cell's size", "in_the_first_supercell_at_one_k_point_eV": 0.51, "in_144_atoms_with_four_k_points_eV": 0.4, "note": "If the defect's level is nearly degenerate, those four can hide a real Jahn–Teller distortion, and that cell's value may itself be too low."}, "charge_before": -1, "captures": "hole", "zero_phonon_line_eV": 0.83, "relaxation_energy_eV": 0.51, "mean_phonon_energy_meV": null, "huang_rhys_factor": null, "classical_barrier_to_nonradiative_capture_eV": null, "emission_peak_if_radiative_eV": null, "emission_width_at_300_K_eV": null}}, "bader_charges": {"method": "Bader's partition of r²SCAN+rVV10's density in our DFT code, on VASP's structures and spins, in units of e. They are usually much smaller than formal charges.", "by_the_cell's_charge": {"+2": {"guest": 0.14, "nearest_neighbours": [{"element": "Ge", "count": 3, "mean_charge": 0.93, "in_the_perfect_crystal": 0.82}, {"element": "S", "count": 3, "mean_charge": -0.8, "in_the_perfect_crystal": -0.86}]}, "+1": {"guest": 0.13, "nearest_neighbours": [{"element": "Ge", "count": 3, "mean_charge": 0.85, "in_the_perfect_crystal": 0.82}, {"element": "S", "count": 3, "mean_charge": -0.82, "in_the_perfect_crystal": -0.86}]}, "0": {"guest": 0.03, "nearest_neighbours": [{"element": "Ge", "count": 3, "mean_charge": 0.79, "in_the_perfect_crystal": 0.82}, {"element": "S", "count": 3, "mean_charge": -0.84, "in_the_perfect_crystal": -0.86}]}, "−1": {"guest": -0.01, "nearest_neighbours": [{"element": "Ge", "count": 3, "mean_charge": 0.73, "in_the_perfect_crystal": 0.84}, {"element": "S", "count": 3, "mean_charge": -0.86, "in_the_perfect_crystal": -0.86}]}, "−2": {"guest": -0.09, "nearest_neighbours": [{"element": "Ge", "count": 3, "mean_charge": 0.66, "in_the_perfect_crystal": 0.84}, {"element": "S", "count": 3, "mean_charge": -0.87, "in_the_perfect_crystal": -0.86}]}}}, "second_code": {"method": "Our DFT code repeated the stable states in r²SCAN+rVV10 as single points on VASP's structures and spins, with its own PAW files and its own energies of the elements. It then searched each for a lower electronic state, with the spin free and the atoms held. The structures, the band edges, any change in a larger supercell and any hydrogen-like estimate are taken from the first calculation, so those aren't checked.", "levels_above_valence_band": {"(+2/+1)": {"VASP_eV": 0.59, "dft_eV": 0.59, "difference_as_percent_of_the_gap": 0.1}, "(+1/0)": {"VASP_eV": 0.76, "dft_eV": 0.77, "difference_as_percent_of_the_gap": 0.9}, "(0/−1)": {"VASP_eV": 0.83, "dft_eV": 0.83, "difference_as_percent_of_the_gap": 0.2}, "(−1/−2)": {"VASP_eV": 0.94, "dft_eV": 0.96, "difference_as_percent_of_the_gap": 1.2}}, "formation_energy_from_the_elements_in_mid_gap": {"VASP_eV": 1.24, "dft_eV": 1.27, "difference_as_percent": 2.3}, "search_by_charge": {"+2": "It found no state more than 0.05 eV lower.", "+1": "It found no state more than 0.05 eV lower.", "0": "It found no state more than 0.05 eV lower.", "−1": "It found no state more than 0.05 eV lower.", "−2": "It found no state more than 0.05 eV lower."}}, "g0w0": {"method": "Our DFT code ran G₀W₀ from r²SCAN, without spin–orbit coupling, on the host's own cell, with a k-mesh of 3×3×2, and on the defect's closed shells, with the supercell's 64 sites and one k-point. A closed shell's quasiparticle gives the level with the atoms held, and our own code corrects that for the cell's size, taking its charge as a point. VASP's energy of the relaxation that follows is added where an electron leaves, and subtracted where one arrives. A level that takes several electrons at once is the mean of its steps. These levels weren't converged in the cell's size or checked against measurements, and a d or f level can depend strongly on the functional from which G₀W₀ starts.", "host's_gap_eV": 1.77, "levels": {"(+2/+1)": {"r²SCAN+rVV10's_level_as_percent_of_HSE06's_gap": 37, "G₀W₀'s_level_above_its_valence_band_eV": 0.73, "as_percent_of_its_gap": 41, "steps": [{"from_charge": 2, "to_charge": 1, "G₀W₀'s_level_with_the_atoms_held_eV": 1.32, "r²SCAN+rVV10's_relaxation_energy_eV": 0.73, "change_in_a_larger_supercell_eV": 0.13}]}, "(+1/0)": {"r²SCAN+rVV10's_level_as_percent_of_HSE06's_gap": 47, "G₀W₀'s_level_above_its_valence_band_eV": 0.86, "as_percent_of_its_gap": 48, "steps": [{"from_charge": 0, "to_charge": 1, "G₀W₀'s_level_with_the_atoms_held_eV": 0.5, "r²SCAN+rVV10's_relaxation_energy_eV": 0.27, "change_in_a_larger_supercell_eV": 0.09}]}, "(0/−1)": {"r²SCAN+rVV10's_level_as_percent_of_HSE06's_gap": 51, "G₀W₀'s_level_above_its_valence_band_eV": 1.01, "as_percent_of_its_gap": 57, "steps": [{"from_charge": 0, "to_charge": -1, "G₀W₀'s_level_with_the_atoms_held_eV": 1.72, "r²SCAN+rVV10's_relaxation_energy_eV": 0.5, "change_in_a_larger_supercell_eV": -0.2}]}, "(−1/−2)": {"r²SCAN+rVV10's_level_as_percent_of_HSE06's_gap": 58, "G₀W₀'s_level_above_its_valence_band_eV": 1.08, "as_percent_of_its_gap": 61, "steps": [{"from_charge": -2, "to_charge": -1, "G₀W₀'s_level_with_the_atoms_held_eV": 0.91, "r²SCAN+rVV10's_relaxation_energy_eV": 0.3, "change_in_a_larger_supercell_eV": -0.12}]}}}}, "HSE06": {"method": {"name": "HSE06 supercell at one k-point, with the atoms relaxed from where r²SCAN+rVV10 left them after a search in PBEsol, and corrected for its size, with r²SCAN+rVV10's changes of energy in a larger supercell of 144 atoms at four k-points", "program": "Our DFT code, after the semilocal runs in VASP 6.6.1, with our own scripts for the search, the relaxations and the size correction", "known_error": "As it's run here, against 9 measured levels of interstitials (all in Si or Ge), this method was 0.13 eV off on average, or 12% of the gap (28% at worst), where guessing mid-gap is 26% off. Any that it didn't find in the gap (2) count as at its edge. That missed our pass mark, since it lacked over a fifth of the levels. It gave no value for 1 more. As it's run here, against 33 measured levels of 4d and 5d metals on a site (21 in Si or Ge), this method was 0.12 eV off on average, or 10% of the gap (32% at worst), and mostly too high, where guessing mid-gap is 26% off. Any that it didn't find in the gap (6) count as at its edge. That passed our mark. The tests of the method as it's run here weren't blind: the calculation, and our rules for which values count, were refined after results on those cases had been seen, though nothing was fitted to them."}, "values": {"host_band_gap_eV": 1.64, "stable_charges": [2, 1, 0, -1, -2], "transition_levels": [{"charges": "+2/+1", "above_valence_band_eV": 0.7, "below_conduction_band_eV": 0.93}, {"charges": "+1/0", "above_valence_band_eV": 0.86, "below_conduction_band_eV": 0.78}, {"charges": "0/-1", "above_valence_band_eV": 0.94, "below_conduction_band_eV": 0.7}, {"charges": "-1/-2", "above_valence_band_eV": 1.03, "below_conduction_band_eV": 0.61}], "capture_of_a_carrier": {"check_of_the_relaxation_energy": {"method": "r²SCAN+rVV10 in VASP, on its own structures, corrected for each cell's size", "in_the_first_supercell_at_one_k_point_eV": 0.27, "in_144_atoms_with_four_k_points_eV": 0.42}, "doubt": "In r²SCAN+rVV10 a larger supercell with four k-points makes the relaxation energy 56% higher. Neither cell's value is known to be right. This capture's own is the first cell's, so it and the distance, Huang–Rhys factor, barrier and emission that go with it can't be trusted. The zero-phonon line doesn't depend on it.", "charge_before": 0, "captures": "hole", "zero_phonon_line_eV": 0.86, "relaxation_energy_eV": 0.32, "mean_phonon_energy_meV": 24, "huang_rhys_factor": null, "classical_barrier_to_nonradiative_capture_eV": null, "emission_peak_if_radiative_eV": null, "emission_width_at_300_K_eV": null}}}, "DD-RSH-CAM": {"method": {"name": "DD-RSH-CAM supercell at one k-point, with the atoms relaxed from where r²SCAN+rVV10 left them after a search in PBEsol, and corrected for its size, with r²SCAN+rVV10's changes of energy in a larger supercell of 144 atoms at four k-points", "program": "Our DFT code, after the semilocal runs in VASP 6.6.1, with our own scripts for the search, the relaxations and the size correction", "known_error": "As it's run here, against 9 measured levels of interstitials (all in Si or Ge), this method was 0.23 eV off on average, or 20% of the gap (54% at worst), and mostly too high, where guessing mid-gap is 26% off. Any that it didn't find in the gap (2) count as at its edge. That missed our pass mark, since it lacked over a fifth of the levels. It gave no value for 1 more. As it's run here, against 31 measured levels of 4d and 5d metals on a site (21 in Si or Ge), this method was 0.17 eV off on average, or 13% of the gap (32% at worst), and mostly too high, where guessing mid-gap is 25% off. Any that it didn't find in the gap (6) count as at its edge. That passed our mark. It gave no value for 2 more. The tests of the method as it's run here weren't blind: the calculation, and our rules for which values count, were refined after results on those cases had been seen, though nothing was fitted to them."}, "values": {"host_band_gap_eV": 1.57, "stable_charges": [2, 1, 0, -1, -2], "transition_levels": [{"charges": "+2/+1", "above_valence_band_eV": 0.71, "below_conduction_band_eV": 0.87}, {"charges": "+1/0", "above_valence_band_eV": 0.88, "below_conduction_band_eV": 0.69}, {"charges": "0/-1", "above_valence_band_eV": 0.93, "below_conduction_band_eV": 0.64}, {"charges": "-1/-2", "above_valence_band_eV": 1.04, "below_conduction_band_eV": 0.53}]}}}, "agreement": "The functionals r²SCAN+rVV10, HSE06 and DD-RSH-CAM agree that this defect can turn positive (a donor level) or negative (an acceptor level), and that it is stable at a charge of +2, +1, 0, −1 and −2. A level counts here however deep it is, and needn't dope the crystal. Of the levels that can be compared, (+2/+1) differs most: r²SCAN+rVV10, HSE06 and DD-RSH-CAM put it 36%, 43% and 45% of the way up their gaps, and differ by 9% of the gap. These results aren't independent: the hybrids start from r²SCAN+rVV10's structures and spins, or from each other's, and try no other charge, and r²SCAN+rVV10 takes HSE06's band edges.", "formation_energy_from_the_elements_in_mid_gap": {"about": "The guest comes from its element at 0 K, and any atom that it replaces returns to its own, so no compound limits their chemical potentials. The Fermi level is in the middle of HSE06's gap, and each method has its own lowest charge there. The elements have r²SCAN's structures and magnetic orders in each method, but for weak moments and moves worth under 0.05 eV, and any change that r²SCAN found in a larger supercell is added in each. Unless it's noted otherwise, the r²SCAN and rev-vdW-DF2 values are VASP's, shifted by our DFT code's difference from it on single points in r²SCAN. The HSE06 value comes from the same code and supercells as its levels, with no dispersion forces. The rev-vdW-DF2 value comes from single points in VASP on r²SCAN's structures and spins, at each charge within 0.5 eV of the lowest in r²SCAN. HSE06's and rev-vdW-DF2's formation energies haven't been checked against measurements. The charge in mid-gap is 0 in r²SCAN+rVV10, +1 in HSE06, 0 in rev-vdW-DF2. HSE06's value rests on elemental Ru, and a hybrid is poorly suited to a metal with partly filled d bands.", "r²SCAN+rVV10": {"program": "VASP, shifted towards our DFT code", "charge": 0, "energy_eV": 1.27}, "HSE06": {"program": "our DFT code", "charge": 1, "energy_eV": 0.85, "by_charge_with_fermi_level_at_valence_band_top_eV": {"+2": -0.67, "+1": 0.03, "0": 0.89, "−1": 1.82, "−2": 2.85}}, "rev-vdW-DF2": {"program": "VASP, shifted towards our DFT code", "charge": 0, "energy_eV": 1.49}, "agreement": {"on_the_sign": "they agree", "spread_eV": 0.64, "spread_as_percent_of_the_mean_size": 53}}, "explaining_quantities": {"about": "These are for the first supercell, and the charges that came out stable, except those whose energy is only an estimate. Each functional relaxes from the last one's structure, and stops once it's predicted to gain under 8 meV more (16 in r²SCAN, after its first step), so distances may be a few hundredths of an Å off its own minimum, or still the last one's. One k-point can split bonds that should be equal, by as much as 6% for a soft centre in a narrow gap, and so a splitting of that size doesn't show a real distortion. A guest's move off its site may be false too. Orbitals are Kohn–Sham ones at the supercell's one k-point, which misses the band edges, and count from that functional's own valence-band top with no correction for the cell's charge, so they aren't transition levels. The nearest atoms needn't all be bonded.", "host_band_edges_on_r²SCAN+rVV10's_structure_with_the_mean_potentials_aligned": {"r²SCAN+rVV10": {"valence_band_top_eV": 0.0, "conduction_band_bottom_eV": 1.24}, "HSE06": {"valence_band_top_eV": -0.19, "conduction_band_bottom_eV": 1.43}}, "host_static_permittivity_in_r²SCAN_principal_values": [16.8, 17.2, 20.9], "r²SCAN+rVV10": {"moments_and_shares": "within VASP's atomic spheres", "by_charge": {"+2": {"nearest_atoms_Å": {"Ge": [2.33, 2.36, 2.39], "S": [2.42, 2.44, 2.51]}, "largest_move_of_a_host_atom_Å": 0.65, "the_cell's_moment_μB": 0, "highest_filled_orbital": {"eV": -0.33, "percent_on_the_guest": 8}, "lowest_empty_orbital": {"eV": 1.17, "percent_on_the_guest": 39}}, "+1": {"nearest_atoms_Å": {"Ge": [2.38, 2.42, 2.43], "S": [2.4, 2.47, 2.54]}, "largest_move_of_a_host_atom_Å": 0.84, "the_cell's_moment_μB": 1, "moment_on_the_guest_μB": 0.29, "highest_filled_orbital": {"eV": 0.21, "percent_on_the_guest": 25}, "lowest_empty_orbital": {"eV": 0.8, "percent_on_the_guest": 32}}, "0": {"nearest_atoms_Å": {"S": [2.37, 2.48, 2.62], "Ge": [2.37, 2.4, 2.4]}, "largest_move_of_a_host_atom_Å": 0.84, "the_cell's_moment_μB": 0, "highest_filled_orbital": {"eV": 0.36, "percent_on_the_guest": 30}, "lowest_empty_orbital": {"eV": 1.21, "percent_on_the_guest": 23}}, "-1": {"nearest_atoms_Å": {"S": [2.34, 2.56, 2.57], "Ge": [2.36, 2.37, 2.38]}, "largest_move_of_a_host_atom_Å": 0.84, "the_cell's_moment_μB": 1, "moment_on_the_guest_μB": 0.28, "highest_filled_orbital": {"eV": 0.34, "percent_on_the_guest": 20}, "lowest_empty_orbital": {"eV": 0.92, "percent_on_the_guest": 32}}, "-2": {"nearest_atoms_Å": {"S": [2.32, 2.55, 2.64], "Ge": [2.35, 2.37, 2.37]}, "largest_move_of_a_host_atom_Å": 0.81, "the_cell's_moment_μB": 0, "highest_filled_orbital": {"eV": 0.42, "percent_on_the_guest": 25}, "lowest_empty_orbital": {"eV": 1.39, "percent_on_the_guest": 4}}}}, "HSE06": {"moments_and_shares": "Hirshfeld's and Voronoi's, in our DFT code", "by_charge": {"+2": {"nearest_atoms_Å": {"Ge": [2.35, 2.39, 2.4], "S": [2.42, 2.43, 2.5]}, "largest_move_of_a_host_atom_Å": 0.63, "the_cell's_moment_μB": 0, "highest_filled_orbital": {"eV": -0.34, "percent_on_the_guest": 2}, "lowest_empty_orbital": {"eV": 1.67, "percent_on_the_guest": 11}}, "+1": {"nearest_atoms_Å": {"S": [2.38, 2.46, 2.52], "Ge": [2.39, 2.43, 2.45]}, "largest_move_of_a_host_atom_Å": 0.83, "the_cell's_moment_μB": 1, "moment_on_the_guest_μB": 0.29, "highest_filled_orbital": {"eV": 0.28, "percent_on_the_guest": 15}, "lowest_empty_orbital": {"eV": 1.28, "percent_on_the_guest": 16}}, "0": {"nearest_atoms_Å": {"S": [2.35, 2.46, 2.6], "Ge": [2.38, 2.41, 2.42]}, "largest_move_of_a_host_atom_Å": 0.84, "the_cell's_moment_μB": 0, "highest_filled_orbital": {"eV": 0.41, "percent_on_the_guest": 18}, "lowest_empty_orbital": {"eV": 1.7, "percent_on_the_guest": 8}}, "-1": {"nearest_atoms_Å": {"S": [2.32, 2.52, 2.55], "Ge": [2.38, 2.39, 2.39]}, "largest_move_of_a_host_atom_Å": 0.85, "the_cell's_moment_μB": 1, "moment_on_the_guest_μB": 0.28, "highest_filled_orbital": {"eV": 0.39, "percent_on_the_guest": 12}, "lowest_empty_orbital": {"eV": 1.4, "percent_on_the_guest": 17}}, "-2": {"nearest_atoms_Å": {"S": [2.3, 2.51, 2.62], "Ge": [2.36, 2.38, 2.38]}, "largest_move_of_a_host_atom_Å": 0.92, "the_cell's_moment_μB": 0, "highest_filled_orbital": {"eV": 0.48, "percent_on_the_guest": 15}, "lowest_empty_orbital": {"eV": 1.79, "percent_on_the_guest": 1}}}}, "DD-RSH-CAM": {"moments_and_shares": "Hirshfeld's and Voronoi's, in our DFT code", "by_charge": {"+2": {"nearest_atoms_Å": {"Ge": [2.35, 2.4, 2.4], "S": [2.42, 2.43, 2.5]}, "largest_move_of_a_host_atom_Å": 0.63, "the_cell's_moment_μB": 0, "highest_filled_orbital": {"eV": -0.33, "percent_on_the_guest": 1}, "lowest_empty_orbital": {"eV": 1.65, "percent_on_the_guest": 6}}, "+1": {"nearest_atoms_Å": {"S": [2.37, 2.46, 2.53], "Ge": [2.4, 2.44, 2.46]}, "largest_move_of_a_host_atom_Å": 0.83, "the_cell's_moment_μB": 1, "moment_on_the_guest_μB": 0.33, "highest_filled_orbital": {"eV": 0.26, "percent_on_the_guest": 15}, "lowest_empty_orbital": {"eV": 1.3, "percent_on_the_guest": 13}}, "0": {"nearest_atoms_Å": {"S": [2.34, 2.46, 2.59], "Ge": [2.39, 2.41, 2.43]}, "largest_move_of_a_host_atom_Å": 0.82, "the_cell's_moment_μB": 0, "highest_filled_orbital": {"eV": 0.41, "percent_on_the_guest": 17}, "lowest_empty_orbital": {"eV": 1.67, "percent_on_the_guest": 6}}, "-1": {"nearest_atoms_Å": {"S": [2.32, 2.53, 2.56], "Ge": [2.38, 2.4, 2.4]}, "largest_move_of_a_host_atom_Å": 0.84, "the_cell's_moment_μB": 1, "moment_on_the_guest_μB": 0.33, "highest_filled_orbital": {"eV": 0.38, "percent_on_the_guest": 10}, "lowest_empty_orbital": {"eV": 1.42, "percent_on_the_guest": 15}}, "-2": {"nearest_atoms_Å": {"S": [2.29, 2.51, 2.62], "Ge": [2.37, 2.38, 2.39]}, "largest_move_of_a_host_atom_Å": 0.86, "the_cell's_moment_μB": 0, "highest_filled_orbital": {"eV": 0.46, "percent_on_the_guest": 14}, "lowest_empty_orbital": {"eV": 1.74, "percent_on_the_guest": 1}}}}}, "structure": {"host": {"relaxed_in": "r²SCAN+rVV10", "relaxed_by": "our DFT code", "cell": {"a": 5.773, "b": 5.773, "c": 11.269, "alpha": 101.96, "beta": 101.63, "gamma": 101.46}, "sites": [["Ge", "2i", 0.1141, 0.2519, 0.1172], ["Ge", "2i", 0.2436, 0.6238, 0.6297], ["Ge", "2i", 0.2426, 0.8629, 0.371], ["Ge", "2i", 0.3783, 0.2491, 0.8775], ["Se", "2i", 0.299, 0.2985, 0.3499], ["S", "2i", 0.1939, 0.2135, 0.657], ["S", "2i", 0.2077, 0.6946, 0.1495], ["S", "2i", 0.2966, 0.8087, 0.8512]], "starting_structure": "an ordered model of a disordered alloy, made by putting other elements into a structure from the Materials Project or the Crystallography Open Database and relaxing it with the learned potential PET-OMat"}, "defect_in_r²SCAN+rVV10": {"supercell_vectors_Å": [[2.353, -11.303, 0.0], [-11.546, -0.059, -0.001], [-3.515, 2.827, -10.665]], "the_16_nearest_atoms_from_the_guest_by_charge_Å": {"+2": [["Ge", -1.49, 1.19, 1.33], ["Ge", -1.23, -1.14, -1.66], ["Ge", 0.83, 1.48, -1.68], ["S", 1.88, 0.54, 1.44], ["S", -0.18, -1.98, 1.41], ["S", 1.2, -0.93, -2.0], ["Ge", 2.23, -1.84, 1.18], ["S", -2.72, 2.2, -1.77], ["Se", -1.0, 0.79, 3.73], ["S", -1.5, 3.53, 1.42], ["S", -3.77, 0.7, 1.41], ["Ge", 0.94, 3.84, 1.09], ["Ge", -3.58, -1.74, 1.08], ["S", 3.04, 2.19, -1.78], ["S", -1.45, -3.45, -1.81], ["Ge", -0.76, -1.73, 3.83]], "+1": [["Ge", 1.49, -1.17, -1.44], ["S", -1.5, 1.05, 1.56], ["Ge", -0.59, -1.99, 1.24], ["Ge", 1.77, 0.87, 1.42], ["S", -1.86, -0.55, -1.53], ["S", 0.19, 2.0, -1.55], ["Ge", -2.23, 1.85, -1.4], ["S", 2.64, -2.36, 1.64], ["S", 1.62, 3.25, 1.55], ["Se", 0.95, -0.76, -3.83], ["S", -3.01, -2.25, 1.53], ["S", 1.51, -3.52, -1.58], ["S", 3.76, -0.69, -1.62], ["Ge", -0.91, -3.89, -1.25], ["Ge", -3.9, 0.96, 1.31], ["S", -0.24, -2.19, 3.6]], "0": [["S", -1.52, 0.98, 1.54], ["Ge", 1.49, -1.16, -1.44], ["Ge", 1.76, 0.83, 1.41], ["Ge", -0.46, -2.11, 1.05], ["S", -1.85, -0.59, -1.55], ["S", 0.2, 2.04, -1.63], ["Ge", -2.21, 1.82, -1.42], ["S", 2.63, -2.41, 1.6], ["S", 1.64, 3.22, 1.54], ["Se", 0.94, -0.77, -3.85], ["S", -3.06, -2.25, 1.48], ["S", 1.48, -3.52, -1.6], ["S", 3.77, -0.7, -1.67], ["S", -0.22, -2.24, 3.54], ["Ge", -3.9, 0.93, 1.28], ["Ge", -0.93, -3.91, -1.25]], "-1": [["S", -1.39, 0.96, 1.62], ["Ge", -0.47, -2.06, 1.07], ["Ge", 1.8, 0.87, 1.27], ["Ge", 1.48, -1.22, -1.41], ["S", 0.19, 1.98, -1.61], ["S", -1.89, -0.72, -1.58], ["Ge", -2.22, 1.72, -1.38], ["S", 0.93, -0.85, -3.71], ["S", 1.58, 3.27, 1.6], ["S", 2.8, -2.39, 1.61], ["Ge", -1.72, 3.41, 1.27], ["S", -2.98, -2.34, 1.55], ["S", 1.63, -3.56, -1.42], ["S", 2.07, 0.48, 3.61], ["S", 3.8, -0.8, -1.59], ["Ge", 3.7, 1.61, -1.21]], "-2": [["S", -1.29, 1.0, 1.64], ["Ge", -0.49, -2.05, 1.05], ["Ge", 1.96, 0.81, 1.06], ["Ge", 1.46, -1.22, -1.41], ["S", 0.24, 1.96, -1.6], ["S", -1.95, -0.75, -1.61], ["Ge", -2.2, 1.71, -1.39], ["S", 0.92, -0.86, -3.72], ["S", 1.56, 3.3, 1.56], ["Ge", -1.67, 3.4, 1.29], ["S", 2.86, -2.38, 1.58], ["S", -2.97, -2.35, 1.57], ["S", 2.15, 0.47, 3.51], ["S", 1.64, -3.57, -1.43], ["S", 3.8, -0.8, -1.56], ["Ge", -3.89, 0.72, 1.38]]}}}, "notes": {"on all the methods": ["Charges from +4 to −2 were calculated, in a supercell of 64 atoms whose images lie 11.5 Å apart. There, at one mean-value k-point, away from Γ, VASP relaxed 251 defect structures with PBEsol, and then, with r²SCAN+rVV10, the best at each charge that the defect held. A relaxation stops, often at its first step in the second functional, once it is predicted to gain under 4 meV more in the first or 8 meV in the second (16 after its first step), and that gain is counted. One that runs out of steps may have up to 50 meV left. The size correction (after Kumagai and Oba) uses a static permittivity of 17 to 21 by axis. Of the structures in PBEsol, 144 began from random places, at charges of +3, +2, +1, 0, −1 and −2, and 14 of these came to no usable end. An earlier best structure at each such charge was also relaxed further in PBEsol, towards a tolerance of 0.2 meV. Where PBEsol left other forms near the best there, the lowest few were relaxed in r²SCAN+rVV10 too. Last, two in PBEsol began from the best structure of a nearby charge. That stage, with its finds carried to nearby charges, lowered the first supercell's own state by 0.06 eV at +3. Since the first supercell's size can decide between close structures, three more of them, at charges of +1 and 0, were relaxed in r²SCAN+rVV10 in a larger one too. No clearly lower state came of that.", "Only its likeliest places and some random ones were calculated, so a lower one may have been missed.", "A guest that takes a host atom's site, and leaves that atom between the others, can count as this defect too, but the search often misses such forms. The values aren't compared with those of the two as separate defects, which may cost less.", "Only the nearest neighbours are listed, so longer bonds may be left out.", "Every value leaves out spin–orbit coupling, which in r²SCAN+rVV10 hardly changes the host's gap.", "The host was relaxed with its symmetry kept. On a coarser k-mesh that both codes took, VASP's gap with the supercell's PAW files differs from our DFT code's in HSE06 by +0.005 eV (+0.3%), and in DD-RSH-CAM by +0.045 eV (+2.9%). The conduction-band bottom is set by our DFT code's gap, so depths below it from VASP's cells would change by as much against VASP's own.", "DD-RSH-CAM's share of exact exchange comes from the electronic permittivity in r²SCAN, and wasn't made self-consistent. Fitted to the screening in the random-phase approximation on r²SCAN's bands, its inverse range is 1.26 Å⁻¹.", "The search can still miss a lower structure. In 91 settled defects of a random sample, twelve further random starting structures at each charge that they held lowered the least energy at some Fermi level by over 0.1 eV in 11, in r²SCAN's first supercell. The median of those falls was 0.4 eV (17% of the gap), and the largest 1.9 eV. Counting unstable charges too, 27 of 424 states fell by over 0.1 eV. This record's search had one more round than was tested there, and how often that still misses a structure wasn't measured.", "At a charge of +3, the search's last stage replaced its earlier state, for a gain of under 0.5 eV. That earlier state could still be the lower in a larger supercell or a hybrid.", "To scale any error here, 0.1 eV is 6.2% of this crystal's gap in HSE06. The tests and other runs of ours that the methods' notes cite mostly used earlier builds of the programs."], "on r²SCAN+rVV10": ["Aligned by the mean electrostatic potential, HSE06's valence-band top lies 0.19 eV below r²SCAN+rVV10's, and its conduction-band bottom 0.19 eV above r²SCAN+rVV10's, whose gap is 1.24 eV with the supercell's settings. Unless it is said below, a deep level stays put while those edges move, so its depth changes by that edge's shift.", "With r²SCAN+rVV10, VASP also relaxed the states that are stable or nearly so in a larger supercell, of 144 atoms whose images lie 15.3 Å apart, and corrected them likewise. That changed their energies by +0.04 eV at +2, +0.17 eV at +1, +0.26 eV at 0, +0.06 eV at −1 and −0.06 eV at −2. In that cell they and the perfect crystal were last relaxed with four k-points in place of one, which by itself changed their energies by up to 0.07 eV. The results include those changes, while the structures and the relaxation that follows a capture are the first cell's. Any other charge takes the change of the nearest one that was repeated. Counting from the valence-band top, the first cell alone gave (+2/+1) at 0.46 eV; (+1/0) at 0.67 eV; (0/−1) at 1.03 eV; (−1/−2) at 1.06 eV. A still larger cell might move (+2/+1), (0/−1), (−1/−2) and the formation energy by up to as much again, either way.", "At a charge of +2, it has 3 Ge at 2.33 to 2.39 Å and 3 S at 2.42 to 2.51 Å. At a charge of +1, with one unpaired electron and 66% of the atoms' spin on one Ru and one Ge, it has 3 Ge at 2.38 to 2.43 Å and 3 S at 2.40 to 2.54 Å, and 2 S atoms have moved 0.8 Å off their sites. At a charge of 0, it has 3 Ge at 2.37 to 2.40 Å and 3 S at 2.37 to 2.62 Å, and 2 S atoms have moved 0.8 Å off their sites. At a charge of −1, with one unpaired electron and 66% of the atoms' spin on one Ru and one Ge, it has 3 S at 2.34 to 2.57 Å and 3 Ge at 2.37 Å, and one S atom has moved 0.8 Å away from it. At a charge of −2, it has 3 S at 2.32 to 2.64 Å and 3 Ge at 2.36 Å, and one Ge atom has moved 0.8 Å off its site.", "At a charge of +4 it or the atoms near it can rearrange, but the best such structure that was found misses being stable by 0.58 eV where it comes nearest: it has 3 S at 2.41 to 2.53 Å, 3 Ge at 2.45 to 2.49 Å and 1 Se at 2.71 Å, and 2 Ge atoms have moved 1.0 to 1.1 Å off their sites.", "At a charge of −1 the defect can capture a hole from the valence-band top, which frees 0.83 eV. The atoms then rearrange, by 30.4 amu^½ Å in mass-weighted distance, and give 0.51 eV to phonons, so the emission peaks at 0.32 eV. Of that relaxation, 0.05 eV is the correction for the cell's size, mostly for the ions' polarisation beyond it. The motion and its forces are only those within the cell. An atom moves by 1.5 Å or more, even to the nearest copy of the final structure. Any error in HSE06's gap passes into these energies. So this capture's relaxation may include a step from one well to another, which one pair of parabolas doesn't describe, and no phonon energy, Huang–Rhys factor, barrier or width is given. This isn't the light of a transition within Ru's own d or f shells, which wasn't calculated. By these energies so much of what the capture frees goes to phonons that it would hardly give light, so its peak is only for information. In our tests of an earlier version of this method in GaN, emission peaks were 0.15 to 0.9 eV too low, or 4 to 26% of its gap.", "Where Ru has a partly filled d or f shell, its levels are less sure, since r²SCAN misplaces such a shell.", "The size correction reaches 1.7 eV in the first supercell, so the energy at a charge of +4 is less sure. The charges +1, 0 and −1 are stable by 0.08 eV at most, which is within this method's error, so they may not all be stable.", "The formation energies count from the elements at 0 K, and not from a real growth, since a compound that limits that is held out so that predictions can be checked on it. So they don't tell how readily the defect forms, and may be below zero."], "on HSE06": ["Our DFT code then relaxed the perfect cell and eight of the defect's structures in HSE06, on the same lattice but without dispersion forces. The perfect cell's atoms moved by up to 0.02 Å, which gained 0.02 eV, and the defect's structures were given the same moves beforehand. The valence-band top and the gap of 1.64 eV are HSE06's by our DFT code for the crystal's own cell, whose atoms were relaxed likewise, but on a k-mesh and with its symmetry kept. That widened the gap by 0.02 eV.", "At each structure's end our DFT code searched for a lower electronic state, with the net spin free. The atoms were held in that search, so it can miss a state that is lower only once they have moved. For the states that count it found none more than 0.03 eV lower.", "With r²SCAN+rVV10, VASP also relaxed the states that are stable or nearly so in a larger supercell, of 144 atoms whose images lie 15.3 Å apart, and corrected them likewise. That changed their energies by +0.04 eV at +2, +0.17 eV at +1, +0.26 eV at 0, +0.06 eV at −1 and −0.06 eV at −2. In that cell they and the perfect crystal were last relaxed with four k-points in place of one, which by itself changed their energies by up to 0.07 eV. HSE06 wasn't run in that cell, and its energies at those charges are given the same changes. A still larger cell might move a level by up to as much again, either way. Any other charge takes the change of the nearest one that was repeated.", "As the Fermi level rises through the gap, the defect's charge goes from +2 to +1, then 0, then −1, then −2. (+2/+1) lies 0.70 eV above the valence-band top and 0.93 eV below the conduction-band bottom. (+1/0) lies 0.86 eV above the valence-band top and 0.78 eV below the conduction-band bottom. (0/−1) lies 0.94 eV above the valence-band top and 0.70 eV below the conduction-band bottom. (−1/−2) lies 1.03 eV above the valence-band top and 0.61 eV below the conduction-band bottom.", "Counting from the valence-band top, the study from r²SCAN+rVV10's energies, in HSE06's gap of 1.62 eV on r²SCAN's structure, has (+2/+1) at 0.59 eV; (+1/0) at 0.76 eV; (0/−1) at 0.83 eV; (−1/−2) at 0.94 eV.", "At a charge of +2, it has 3 Ge at 2.35 to 2.40 Å and 3 S at 2.42 to 2.50 Å. At a charge of +1, with one unpaired electron and 58% of the atoms' spin on one Ru and one Ge, it has 3 S at 2.38 to 2.52 Å and 3 Ge at 2.39 to 2.45 Å, and 2 S atoms have moved 0.8 Å off their sites. At a charge of 0, it has 3 S at 2.35 to 2.60 Å and 3 Ge at 2.38 to 2.42 Å, and 2 S atoms have moved 0.8 Å off their sites. At a charge of −1, with one unpaired electron and 58% of the atoms' spin on one Ge and one Ru, it has 3 S at 2.32 to 2.55 Å and 3 Ge at 2.39 Å, and one Ge atom has moved 0.8 Å off its site. At a charge of −2, it has 3 S at 2.30 to 2.62 Å and 3 Ge at 2.37 Å, and one Ge atom has moved 0.9 Å off its site.", "At a charge of +4 it can rearrange, but the best such structure that was found misses being stable by 0.63 eV where it comes nearest: it has 3 S at 2.41 to 2.48 Å, 3 Ge at 2.44 to 2.49 Å and 1 Se at 2.64 Å, and 2 Ge atoms have moved 1.0 to 1.1 Å off their sites.", "The defect's own relaxation in HSE06 gained 0.04 eV at +4, 0.06 eV at +3, 0.03 eV at +2, 0.02 eV at +1, 0.02 eV at 0, 0.04 eV at −1 and 0.05 eV at −2.", "At a charge of 0 the defect can capture a hole from the valence-band top, which frees 0.86 eV. The atoms then move, by 3.1 amu^½ Å in mass-weighted distance, and give 0.32 eV to phonons. Of that relaxation, 0.06 eV is the correction for the cell's size, mostly for the ions' polarisation beyond it. The motion and its forces are only those within the cell. By the forces that set off that motion, the phonons' mean energy is 24 meV. Any error in HSE06's gap passes into these energies. This isn't the light of a transition within Ru's own d or f shells, which wasn't calculated. This hybrid's light, as it's calculated here, wasn't checked against measurement. In r²SCAN+rVV10 a larger supercell with four k-points makes the relaxation energy 56% higher. Neither cell's value is known to be right. This capture's own is the first cell's, so it and the distance, Huang–Rhys factor, barrier and emission that go with it can't be trusted. The zero-phonon line doesn't depend on it.", "Where Ru has a partly filled d or f shell, its levels are less sure, since its starting structures and spins come from semilocal functionals, and a hybrid too can misplace such a shell.", "The charges +1, 0 and −1 are stable by 0.08 eV at most, which is within this method's error, so they may not all be stable."], "on DD-RSH-CAM": ["Our DFT code then relaxed the perfect cell and eight of the defect's structures in DD-RSH-CAM, on the same lattice but without dispersion forces. The perfect cell's atoms moved by up to 0.01 Å, which gained 0.01 eV, and the defect's structures were given the same moves beforehand. The valence-band top and the gap of 1.57 eV are DD-RSH-CAM's by our DFT code for the crystal's own cell, whose atoms were relaxed likewise, but on a k-mesh and with its symmetry kept. That widened the gap by 0.01 eV. DD-RSH-CAM's share of exact exchange falls from 100% at short range to 9% at long range, which is the inverse of the crystal's electronic permittivity, and is half way between at 0.4 Å.", "At each structure's end our DFT code searched for a lower electronic state, with the net spin free. The atoms were held in that search, so it can miss a state that is lower only once they have moved. For the states that count it found none more than 0.03 eV lower.", "With r²SCAN+rVV10, VASP also relaxed the states that are stable or nearly so in a larger supercell, of 144 atoms whose images lie 15.3 Å apart, and corrected them likewise. That changed their energies by +0.04 eV at +2, +0.17 eV at +1, +0.26 eV at 0, +0.06 eV at −1 and −0.06 eV at −2. In that cell they and the perfect crystal were last relaxed with four k-points in place of one, which by itself changed their energies by up to 0.07 eV. DD-RSH-CAM wasn't run in that cell, and its energies at those charges are given the same changes. A still larger cell might move a level by up to as much again, either way. Any other charge takes the change of the nearest one that was repeated.", "As the Fermi level rises through the gap, the defect's charge goes from +2 to +1, then 0, then −1, then −2. (+2/+1) lies 0.71 eV above the valence-band top and 0.87 eV below the conduction-band bottom. (+1/0) lies 0.88 eV above the valence-band top and 0.69 eV below the conduction-band bottom. (0/−1) lies 0.93 eV above the valence-band top and 0.64 eV below the conduction-band bottom. (−1/−2) lies 1.04 eV above the valence-band top and 0.53 eV below the conduction-band bottom.", "Counting from the valence-band top, the study from r²SCAN+rVV10's energies, in HSE06's gap of 1.6 eV, has (+2/+1) at 0.59 eV; (+1/0) at 0.76 eV; (0/−1) at 0.83 eV; (−1/−2) at 0.94 eV. That puts (+2/+1) 1.03 eV, (+1/0) 0.86 eV, (0/−1) 0.79 eV and (−1/−2) 0.68 eV below HSE06's conduction-band bottom.", "At a charge of +2, it has 3 Ge at 2.35 to 2.40 Å and 3 S at 2.42 to 2.50 Å. At a charge of +1, with one unpaired electron and 59% of the atoms' spin on one Ru and one Ge, it has 3 S at 2.37 to 2.53 Å and 3 Ge at 2.40 to 2.46 Å, and 2 S atoms have moved 0.8 Å off their sites. At a charge of 0, it has 3 S at 2.34 to 2.59 Å and 3 Ge at 2.39 to 2.43 Å, and 2 S atoms have moved 0.8 Å off their sites. At a charge of −1, with one unpaired electron and 59% of the atoms' spin on one Ru and one Ge, it has 3 S at 2.32 to 2.56 Å and 3 Ge at 2.39 Å, and one S atom has moved 0.8 Å off its site. At a charge of −2, it has 3 S at 2.29 to 2.62 Å and 3 Ge at 2.38 Å, and one Ge atom has moved 0.9 Å off its site.", "At a charge of +4 it can rearrange, but the best such structure that was found misses being stable by 0.62 eV where it comes nearest: it has 3 S at 2.40 to 2.48 Å, 3 Ge at 2.45 to 2.49 Å and 1 Se at 2.65 Å, and 2 Ge atoms have moved 1.0 to 1.1 Å off their sites.", "The defect's own relaxation in DD-RSH-CAM gained 0.04 eV at +4, 0.06 eV at +3, 0.03 eV at +2, 0.02 eV at +1, 0.03 eV at 0, 0.04 eV at −1 and 0.04 eV at −2.", "At a charge of +2 the defect can capture an electron from the conduction-band bottom, which frees 0.87 eV. Its luminescence isn't settled, since in one parabola the forces would account for under half of the relaxation within the cell (as where a bond forms or breaks, or more rarely where one k-point sets the two states' unlike orientations apart in energy). The atoms then move, by 11.9 amu^½ Å in mass-weighted distance. Any error in DD-RSH-CAM's gap passes into these energies.", "Where Ru has a partly filled d or f shell, its levels are less sure, since its starting structures and spins come from semilocal functionals, and a hybrid too can misplace such a shell.", "The charges +1, 0 and −1 are stable by 0.09 eV at most, which is within this method's error, so they may not all be stable."]}, "run_times": ["HSE06 single point, with a search for lower states, in our DFT code, 2 runs (64 to 65 atoms): 285 to 770 s each on 8 vCPUs (AMD EPYC, Intel Xeon).", "HSE06 relaxation, with a search for lower states, in our DFT code, 9 runs (64 to 65 atoms): 331 to 1,332 s each on 8 vCPUs (AMD EPYC, Intel Xeon).", "HSE06 band edges of the host in our DFT code, 2 runs (16 atoms): 30 to 55 s each on 16 vCPUs (AMD EPYC).", "HSE06 relaxation of the host's own cell in our DFT code (16 atoms): 64 s on 8 vCPUs (Intel Xeon).", "DD-RSH-CAM single point, with a search for lower states, in our DFT code, 2 runs (64 to 65 atoms): 737 to 1,971 s each on 8 vCPUs (Intel Xeon).", "DD-RSH-CAM relaxation, with a search for lower states, in our DFT code, 10 runs (64 to 65 atoms): 250 to 2,422 s each on 8 vCPUs (AMD EPYC, Intel Xeon).", "DD-RSH-CAM band edges of the host in our DFT code, 2 runs (16 atoms): 67 to 84 s each on 16 vCPUs (Intel Xeon).", "DD-RSH-CAM relaxation of the host's own cell in our DFT code (16 atoms): 215 s on 8 vCPUs (Intel Xeon).", "HSE06 single point of a reference in our DFT code (2 atoms): 35 s on 8 vCPUs (AMD EPYC).", "r²SCAN+rVV10 single point, with a search for lower states, in our DFT code, 6 runs (64 to 65 atoms): 77 to 287 s each on 8 vCPUs (AMD EPYC, Intel Xeon).", "r²SCAN+rVV10 single point of a reference in our DFT code (2 atoms): 4 s on 8 vCPUs (AMD EPYC).", "G₀W₀ of the host in our DFT code (16 atoms): 107 s on 16 vCPUs (Intel Xeon).", "G₀W₀ of a doped supercell in our DFT code, 3 runs (65 atoms): 88 to 123 s each on 16 vCPUs (AMD EPYC)."]}